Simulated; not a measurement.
{"formula": "SrMgZnSn2", "space_group": "P4/nmm", "property": "Mössbauer parameters", "of": {"nucleus": "119Sn"}, "method": {"name": "r²SCAN", "program": "dft", "known_error": "In our tests its isomer shifts missed 27 measured ones by 0.12 mm/s on average, and its splittings were typically a quarter off, and too large for tin(II)."}, "notes": ["The parameters are for atoms at rest. Velocities are for the γ ray of 23.87 keV. The splitting has the sign of eQVzz, for the excited level's tabulated quadrupole moment Q of −132 mb (Stone, IAEA, INDC(NDS)-0833, 2021). A site's number counts its element's sites in the structure's order.", "The isomer shift is against CaSnO₃ or SnO₂, from the density at the nucleus by a straight line that is fitted to the measured shifts of 27 sites. How well it ranks similar crystals hasn't been tested.", "Spin–orbit coupling is left out, which can move the gradients at and beside Sn. In our tests it moved some heavy elements' by next to nothing, and Bi's in Bi₂Se₃ by over half."], "values": {"sites": {"Sn1": {"isomer_shift_mm_per_s": 2.28, "quadrupole_splitting_mm_per_s": 1.6, "Vzz_1e21_V_per_m2": -19.3, "asymmetry": 0, "Vzz_axis": "along c"}, "Sn2": {"isomer_shift_mm_per_s": 1.75, "quadrupole_splitting_mm_per_s": -0.34, "Vzz_1e21_V_per_m2": 4.16, "asymmetry": 0, "Vzz_axis": "along c (towards a neighbouring Zn)"}}, "mean_isomer_shift_mm_per_s": 2.01}, "structure": {"origin_choice": 2, "cell": {"a": 4.703, "c": 11.764}, "sites": [["Sr", "2c", 0.25, 0.25, 0.2615], ["Mg", "2a", 0.75, 0.25, 0], ["Zn", "2c", 0.25, 0.25, 0.6316], ["Sn", "2b", 0.75, 0.25, 0.5], ["Sn", "2c", 0.25, 0.25, 0.8542]], "relaxed_in": "r²SCAN", "starting_structure": "a calculated one from the Open Quantum Materials Database"}, "ground_state": {"method": "r²SCAN", "program": "dft", "energy_above_hull_meV_per_atom": 0, "magnetic_order": "none"}, "notes_on_the_results": {"notes": ["By Löwdin's projections, Sn1's valence shell holds 1.59 s and 3.12 p electrons, of which the p orbital along the axis of Vzz holds 1.26 electrons, and the two across it 0.93 each on average; Sn2's valence shell holds 1.53 s and 4.02 p electrons, of which the p orbital along the axis of Vzz holds 1.32 electrons, and the two across it 1.35 each on average. These counts move charge from anions to cations, so they compare only between sites with like neighbours, and to about 0.03 electron. In our tests such counts followed large changes of a gradient, but not always those of about 10%. In a few test crystals an s electron was worth about +3.6 mm/s of shift, and a p electron −0.4."]}, "run_times": {"this_property": ["r²SCAN single point with electric field gradients, 2 runs (10 atoms): 10 s (726 k-points) and 16 s (1,568 k-points) on 16 vCPUs (AMD EPYC).", "r²SCAN single point (10 atoms, 384 k-points): 24 s on 4 vCPUs (AMD EPYC).", "Together these used 8.5 vCPU-minutes."]}}